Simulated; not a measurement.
{"formula": "ErV2Al20", "space_group": "Fd-3m", "property": "Raman spectrum", "method": {"name": "harmonic modes at Γ, from force constants by perturbation theory in r²SCAN", "program": "Our DFT code, with our own scripts for the modes and their symmetries", "known_error": "In our tests on 8 metals, half of 23 measured Raman lines were met within 2.1%, but three were 13 to 15% off."}, "notes": ["The lines' areas aren't calculated.", "The k-points can move a metal's low modes far: in our tests a denser mesh raised one by half in one metal, and made a large imaginary one real in another.", "Our tests of these vibrations against measurement had no crystal with a partly filled 4f shell in the core.", "The remaining notes are on the crystal's structure and ground state.", "Er is calculated as trivalent, with its 4f electrons held in the core, so their moment and levels are left out. Its PAW file is pslibrary's, regenerated with an added f projector that was set by agreement with VASP."], "caution": "Some of these results are doubtful; see the notes after them.", "values": {"lines_allowed_by_symmetry": 16, "strongest_line_cm-1": null, "strongest_line_percent_of_area": null, "strongest_line_efficiency_1e-9_per_cm_per_sr": null, "total_efficiency_1e-9_per_cm_per_sr": null, "lines": [{"frequency_cm-1": 83, "symmetry": "T2g", "kinetic_energy_and_motion": "Er 97%"}, {"frequency_cm-1": 159, "symmetry": "Eg", "kinetic_energy_and_motion": "Al 100%"}, {"frequency_cm-1": 172, "symmetry": "T2g", "kinetic_energy_and_motion": "Al 99%"}, {"frequency_cm-1": 199, "symmetry": "T2g", "kinetic_energy_and_motion": "Al 99%"}, {"frequency_cm-1": 214, "symmetry": "Eg", "kinetic_energy_and_motion": "Al 100%"}, {"frequency_cm-1": 231, "symmetry": "T2g", "kinetic_energy_and_motion": "Al 99%"}, {"frequency_cm-1": 259, "symmetry": "T2g", "kinetic_energy_and_motion": "Al 99%"}, {"frequency_cm-1": 271, "symmetry": "A1g", "kinetic_energy_and_motion": "Al 100%"}, {"frequency_cm-1": 292, "symmetry": "Eg", "kinetic_energy_and_motion": "Al 100%"}, {"frequency_cm-1": 313, "symmetry": "T2g", "kinetic_energy_and_motion": "Al 100%"}, {"frequency_cm-1": 320, "symmetry": "A1g", "kinetic_energy_and_motion": "Al 100%"}, {"frequency_cm-1": 324, "symmetry": "T2g", "kinetic_energy_and_motion": "Al 100%"}, {"frequency_cm-1": 340, "symmetry": "Eg", "kinetic_energy_and_motion": "Al 100%"}, {"frequency_cm-1": 341, "symmetry": "T2g", "kinetic_energy_and_motion": "Al 100%"}, {"frequency_cm-1": 381, "symmetry": "A1g", "kinetic_energy_and_motion": "Al 100%"}, {"frequency_cm-1": 416, "symmetry": "T2g", "kinetic_energy_and_motion": "Al 100%"}], "optical_modes_by_where_symmetry_allows_them": {"Raman": "3A1g + 4Eg + 9T2g", "infrared": "12T1u", "neither Raman nor infrared": "A1u + A2g + 5A2u + 6Eu + 6T1g + 8T2u"}}, "structure": {"origin_choice": 2, "cell": {"a": 14.377}, "sites": [["Er", "8a", 0.125, 0.125, 0.125], ["V", "16d", 0.5, 0.5, 0.5], ["Al", "16c", 0, 0, 0], ["Al", "48f", 0.4867, 0.125, 0.125], ["Al", "96g", 0.059, 0.059, 0.3253]], "relaxed_in": "r²SCAN", "starting_structure": "a measured one from the Crystallography Open Database"}, "ground_state": {"method": "r²SCAN", "program": "our DFT code", "energy_above_hull_meV_per_atom": 0, "magnetic_order_without_4f_moments": "none"}, "notes_on_the_results": {"notes": ["In r²SCAN the crystal has no gap, so any laser would be in resonance.", "A separate calculation of its harmonic spectrum, by frozen waves, found no imaginary mode at its own wavevectors."]}, "run_times": {"this_property": ["Our DFT code, r²SCAN DFPT Γ-point phonons with their ground state (46 atoms, 5×5×5 k-mesh): 72 min on 16 vCPUs (Intel Xeon)."]}}